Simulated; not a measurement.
{"formula": "YbCoGaO4", "space_group": "R3m", "property": "magnetic ground state among collinear orders", "method": {"name": "r²SCAN+U (U = 2.3 eV on Co)", "program": "dft", "known_error": "On oxides and halides with a U in our tests, it told rightly whether a magnet has a net moment or is an antiferromagnet in 158 of 184, missed measured ordered moments by 0.3 μB on average, and gave an order to 10 of 11 that really have none."}, "notes": ["The moments are spins alone, and a site's is that within a sphere whose radius is about 0.4 of its atom's shortest bond.", "A label such as O4 counts that element's sites, in the structure's order.", "The values with spin–orbit coupling rest on a further run, with no atom moved and the spins started along c. All the others leave it out.", "r²SCAN binds trivalent Yb too weakly, by about 0.6 eV for each Yb atom beyond its usual error, and divalent YbCl₂ by 0.4, in our tests against measurement. It also puts Yb's filled 4f levels too high, which narrows the gap of a compound of divalent Yb or closes it.", "Beside the open 4f shell of trivalent Ce, Eu or Yb, the gap in r²SCAN+U usually opens at the 4f levels, and was 4 to 8 times too narrow in our tests on five oxides."], "caution": "Some of these results are doubtful; see the notes after them.", "structure": {"cell": {"a": 3.418, "c": 24.992}, "sites": [["Yb", "3a", 0, 0, 0], ["Co", "3a", 0, 0, 0.2131], ["Ga", "3a", 0, 0, 0.7848], ["O", "3a", 0, 0, 0.1203], ["O", "3a", 0, 0, 0.2923], ["O", "3a", 0, 0, 0.7092], ["O", "3a", 0, 0, 0.8617]], "relaxed_in": "r²SCAN+U (U = 2.3 eV on Co)", "starting_structure": "a calculated one from the Alexandria database"}, "values": {"magnetic_order": "antiferromagnetic", "kind_of_order_is_decided_in_this_method": true, "net_moment_μB_per_formula_unit": 0.0, "site_moments_μB": {"Yb": [0.9, -0.9], "Co": [2.51, -2.51], "O4": [0.04, -0.04]}, "with_spin_orbit": {"sizes_of_spin_moments_μB": {"Yb": 0.83, "Co": 2.51}}, "without_it_on_the_same_k_points": {"sizes_of_spin_moments_μB": {"Yb": 0.9, "Co": 2.51}}, "list_of_orders": [{"order": "the ground state's order (spins opposed in 2/3 of the Co–Co pairs at 3.42 Å, 1/3 at 5.93 Å, 2/3 of the Co–Yb pairs at 3.59 Å and all at 5.32 Å)", "energy_meV_per_magnetic_atom": -9.9}, {"order": "spins opposed in 2/3 of the Co–Co pairs at 3.42 Å, 1/3 at 5.93 Å, 2/3 of the Co–Yb pairs at 3.59 Å and none at 5.32 Å", "energy_meV_per_magnetic_atom": -9.0}, {"order": "spins opposed in 2/3 of the Co–Co pairs at 3.42 Å, 2/3 at 5.93 Å, 2/3 of the Co–Yb pairs at 3.59 Å and all at 5.32 Å", "energy_meV_per_magnetic_atom": -8.9}, {"order": "Co opposed to Yb (spins opposed in none of the Co–Co pairs at 3.42 Å, none at 5.93 Å, all of the Co–Yb pairs at 3.59 Å and all at 5.32 Å)", "energy_meV_per_magnetic_atom": 0}]}, "ground_state": {"method": "r²SCAN+U", "program": "dft", "energy_above_hull_meV_per_atom": 20}, "notes_on_the_results": {"notes": ["By their coarse meshes of k-points, the list's energies can be several meV off.", "Co spins are opposed in 2/3 of the Co–Co pairs at 3.42 Å. Yb spins are opposed in 2/3 of the Yb–Yb pairs at 3.42 Å.", "This is the lowest state found from 14 collinear starts. The list's distances and energies, per Yb or Co atom, are from rougher runs with fewer k-points, on the structure relaxed from parallel spins. With the two compared states relaxed and with the full k-points, this state lies 10.5 meV per Yb or Co atom below the state that parallel spins led to. Some spins of a parallel start turned over by themselves, so there is no relaxed parallel state to compare with. The list leaves out further states, from −8.1 up.", "The electrons with a U may settle in several states, and this is the lowest that a search found in this cell."]}}